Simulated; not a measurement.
{"formula": "TiVMoAl", "space_group": "F-43m", "property": "magnetic ground state among collinear orders", "method": {"name": "r²SCAN", "program": "dft", "known_error": "On metals of V to Ni other than oxides and halides in our tests, it told rightly whether a magnet has a net moment or is an antiferromagnet in 82 of 96, made strong magnets' net moments 14% too large on average, and gave moments to 13 of 22 that have no magnetic order. Its competing phases and elements may have used any of our builds. Put on one zero, their energies agreed within 0.13 meV per atom in nine of ten, but about one magnetic run in fifty ended in another state."}, "notes": ["The moments are spins alone, and a site's is that within a sphere whose radius is about 0.4 of its atom's shortest bond.", "Moments that are too large can reverse the polarisation's sign, as they do in iron.", "In our tests r²SCAN made most magnetic metals' net moments too large, a few by over half. A weak moment can be several times too large, and even a large one may not be real."], "caution": "Some of these results are doubtful; see the notes after them.", "structure": {"cell": {"a": 6.231}, "sites": [["Ti", "4a", 0, 0, 0], ["V", "4b", 0.5, 0.5, 0.5], ["Mo", "4c", 0.25, 0.25, 0.25], ["Al", "4d", 0.75, 0.75, 0.75]], "relaxed_in": "r²SCAN", "starting_structure": "a calculated one from the Alexandria database"}, "values": {"magnetic_order": "ferrimagnetic", "kind_of_order_is_decided_in_this_method": true, "net_moment_μB_per_formula_unit": 0.16, "magnetisation_T": 0.032, "site_moments_μB": {"Ti": -0.63, "V": 1.29, "Mo": -0.37}, "spin_polarisation_at_fermi_level_percent": -18, "list_of_orders": [{"order": "the ground state's order (spins opposed in all of the Ti–V pairs at 3.12 Å)", "energy_meV_per_magnetic_atom": 0}, {"order": "no moments", "energy_meV_per_magnetic_atom": 59}]}, "ground_state": {"method": "r²SCAN", "program": "dft", "energy_above_hull_meV_per_atom": 28}, "notes_on_the_results": {"notes": ["By their coarse meshes of k-points, the list's energies can be several meV off.", "The polarisation is averaged over about 0.1 eV, and is negative since it favours the minority spin.", "This is the lowest state found from nine collinear starts. The list's distances and energies, per V, are from rougher runs with fewer k-points, on the structure relaxed from parallel spins. Some spins of a parallel start turned over by themselves, so there is no relaxed parallel state to compare with."]}}